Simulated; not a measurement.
{"formula": "NaMoF6", "space_group": "C2/m", "property": "magnetic ordering temperature, exchange couplings and magnons", "method": {"name": "r²SCAN+U (U = 2.7 eV on Mo) fit to collinear orders' energies, with a classical Monte Carlo", "program": "The DFT code and UppASD 6.0.2", "known_error": "On oxides and fluorides with a U it was mostly too low, and came within a quarter of the measured ordering temperature for 7 of 9 in our first test but only 1 of 11 in a second, where it gave 0.1 to 2 times the measured one, and it was far too high for a ferromagnetic iodide."}, "notes": ["These values belong to the calculated collinear order, which may well not be the real one, and another order would have others.", "The couplings are from the energies of collinear orders, with the relaxed crystal held. 18 runs were made, in cells of up to 32 atoms. The k-meshes have 16 to 36 points.", "The Curie–Weiss temperature is much rougher than an ordering temperature, and can have the wrong sign where couplings compete.", "A coupling's neighbours are the number of such pairs that an atom of its first site has, on average.", "With the same couplings, quantum spins S would have mean-field and Curie–Weiss temperatures (S + 1)/S times as large as these classical ones.", "With a U the couplings and magnons may still be too strong. Classical spins order too low, which can hide that in the temperature.", "The remaining notes are on the crystal's structure and ground state.", "The gap in r²SCAN+U may be too narrow, but a U on Mo or W can also open a gap in a crystal that is really a metal.", "r²SCAN+U can choose the wrong magnetic order, or give one to a crystal that really has none.", "A U can give moments to a compound with one d electron that really has none, as it does the metal SrVO₃, and VO₂, whose ions really pair.", "With a U, an order of the d orbitals can distort a crystal far more than it really does."], "caution": "The crystal's structure or ground state is in some doubt; see the notes after the results.", "values": {"curie_temperature_K": 0.56, "mean_field_temperature_K": 0.73, "curie_weiss_temperature_K": 0.73, "model_keeps_the_order": true, "magnon_bandwidth_meV": 0.66, "spin_wave_stiffness_meV_Å2": 1.9, "exchange_stiffness_pJ_per_m": 0.01, "mean_spins_with_what_they_induce_μB": {"Mo": 1.0}, "chief_couplings": [{"pair": "Mo–Mo", "distance_Å": 5.56, "neighbours": 2, "J_meV": 0.02}, {"pair": "Mo–Mo", "distance_Å": 5.7, "neighbours": 4, "J_meV": 0.02}, {"pair": "Mo–Mo", "distance_Å": 5.72, "neighbours": 4, "J_meV": 0.02}, {"pair": "Mo–Mo", "distance_Å": 5.98, "neighbours": 2, "J_meV": 0.0}]}, "structure": {"cell": {"a": 9.71, "b": 5.978, "c": 5.562, "beta": 124.71}, "sites": [["Na", "2a", 0, 0, 0], ["Mo", "2d", 0, 0.5, 0.5], ["F", "4i", 0.2729, 0, 0.1674], ["F", "8j", 0.0498, 0.2724, 0.3276]], "relaxed_in": "r²SCAN+U (U = 2.7 eV on Mo)", "starting_structure": "a calculated one from the Materials Project"}, "ground_state": {"method": "r²SCAN+U", "program": "dft", "energy_above_hull_meV_per_atom": 0, "magnetic_order": "ferromagnetic", "kind_of_order_is_decided_in_this_method": false}, "notes_on_the_results": {"notes": ["They are fitted to E = −Σ J e·e over pairs of unit vectors, so a positive J favours parallel spins. There are 6 couplings, out to 8.2 Å, which take in those of longer bonds. Of the couplings, 2 are too small to tell from none, and taken as none. The fit misses the energies by 0.00 meV per spin, where those energies span 0.16 meV per spin.", "All of one atom's couplings add up to: Mo +0.19 meV.", "In the model this order is stable against every small turn, so no spiral, canting or other order lies lower.", "The magnons are from linear spin-wave theory without anisotropy. Their stiffness is the geometric mean of three principal values that run from 1.2 to 2.7 meV Å².", "The remaining notes are on the crystal's structure and ground state.", "The crystal's relaxation moved far from the starting structure.", "The crystal's relaxation began in space group Fm-3m with 8 atoms in the primitive cell, and didn't keep that symmetry.", "The magnetic order is undecided, since the lowest states are too close to rank with confidence."]}, "run_times": {"this_property": ["r²SCAN+U single point, 8 runs (16 atoms, spin-polarised): from 16 s to 20 s (both of those: 32 k-points) on 4 vCPUs (AMD EPYC), summing to 2.4 min.", "r²SCAN+U single point, 10 runs (spin-polarised): from 8 s (16 atoms, 36 k-points) to 15 s (32 atoms, 16 k-points) on 16 vCPUs (AMD EPYC), summing to 1.8 min.", "UppASD, classical Heisenberg Monte Carlo temperature scan with the model's ground state and spin waves (1 spin and 6 couplings per cell, supercells of some thousands of spins): 14 s on 16 vCPUs (Intel Xeon).", "Together these used 42 vCPU-minutes."]}}